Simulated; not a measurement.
{"property": "energy of a planar fault", "host": "Cd", "host_structure": "hcp", "fault": "I1 stacking fault on (0 0 0 1)", "series": ["The I1 stacking fault on (0 0 0 1) in hcp crystals", "Planar faults in hcp Cd"], "definition": "The energy is the excess over the perfect crystal, for each unit of the fault's area.", "method": "r²SCAN, with plane waves and PAW, in a periodic cell of 9 atoms with no vacuum, and one fault in its 26 Å. The stacking defines the structure, so none was searched for. The atoms and the cell relaxed along the normal, keeping the threefold symmetry. The plane waves faded out smoothly about a cutoff of 390 eV, with Gaussian smearing of 0.2 eV, and energies are taken to zero width. The k-mesh was 37×37×5 (generalised), shifted off Γ. The DFT code's search for lower electronic states ran on each final structure, and included magnetic ones. PBEsol, RPBE and LDA repeated it as single points on r²SCAN's structures, at 300, 300 and 300 eV. The structures were scaled by 0.988 for PBEsol, 1.035 for RPBE and 0.973 for LDA, which brings the pure host to that functional's own volume. There is no spin–orbit coupling, and no vibration or temperature. Neighbours are listed out to 3.61 Å, or to 1.22 times the nearest one's distance if that is more.", "known_errors": "Against measured intrinsic faults in eight fcc metals, three of them from compilations, the median error was 7% (11 mJ/m²) in r²SCAN, 9% in PBEsol and 21% in RPBE. Other stackings weren't checked, nor any hcp metal but Co. Cells half as long again moved 14 faults' energies by 1.2 mJ/m² (0.5%) on average, and at most by 9 (2.5%). A metal's expansion is an estimate, corrected by its leftover stress and a guessed stiffness, and can differ by 0.05 Å from its relaxed structure's.", "fault_energy_mJ_per_m2": {"r2SCAN": 27.8, "PBEsol": 32.7, "RPBE": 13.0, "LDA": 34.2}, "agreement": "The methods agree on the sign. They span 21.2, or 79% of their mean size.", "at_the_fault_r2SCAN": {"energy_for_each_cell_of_the_plane_meV": 13.2, "area_of_that_cell_ang2": 7.6, "expansion_along_the_normal_ang": 0.05, "before_relaxing_mJ_per_m2": 28.7, "layers_by_cubic_or_hexagonal_stacking": "hhhhchhhh", "nearest_inequivalent_atoms": [{"element": "Cd", "height_ang": -2.93, "stacking": "hexagonal", "neighbours_ang": "6 Cd at 2.962, 3 Cd at 3.373, 3 Cd at 3.395", "bader_charge_e": 0.0}, {"element": "Cd", "height_ang": 0.0, "stacking": "cubic", "neighbours_ang": "6 Cd at 2.962, 6 Cd at 3.395", "bader_charge_e": 0.0}]}, "perfect_crystal_r2SCAN": {"space_group": "P6_3/mmc (194)", "unstrained_cell_to_which_the_indices_refer": {"a_ang": 2.962, "b_ang": 2.962, "c_ang": 5.816, "alpha": 90.0, "beta": 90.0, "gamma": 120.0}, "bulk_modulus_at_fixed_shape_and_sites_GPa": 57, "atoms": [{"element": "Cd", "neighbours_ang": "6 Cd at 2.962, 6 Cd at 3.373", "bader_charge_e": 0.0}]}, "structure_r2SCAN": {"space_group": "R-3m (166)", "cell_ang": [[2.962, 0.0, 0.0], [1.481, 2.565, 0.0], [-1.481, 0.855, 26.224]], "atoms_ang": ["Cd 0.000 0.000 -0.026", "Cd 2.962 1.710 2.883", "Cd 1.481 2.565 5.791", "Cd 2.962 1.710 8.698", "Cd 1.481 2.565 11.632", "Cd 1.481 0.855 14.565", "Cd 1.481 2.565 17.472", "Cd 1.481 0.855 20.380", "Cd 1.481 2.565 23.289"]}, "run_times": ["r²SCAN relaxation of the perfect crystal, in the DFT code (2 atoms): 18 s on 8 vCPUs (AMD EPYC).", "r²SCAN relaxation of a fault, with single points of it and of the perfect crystal, in the DFT code (9 atoms): 411 s on 16 vCPUs (Intel Xeon Platinum 8488C).", "PBEsol search for the perfect crystal's volume, in the DFT code (2 atoms): 16 s on 8 vCPUs (Intel Xeon).", "PBEsol single points on r²SCAN's structures, in the DFT code (9 atoms): 66 s on 16 vCPUs (AMD EPYC 9755).", "RPBE search for the perfect crystal's volume, in the DFT code (2 atoms): 25 s on 8 vCPUs (Intel Xeon).", "RPBE single points on r²SCAN's structures, in the DFT code (9 atoms): 74 s on 16 vCPUs (AMD EPYC 9755).", "LDA search for the perfect crystal's volume, in the DFT code (2 atoms): 17 s on 8 vCPUs (Intel Xeon).", "LDA single points on r²SCAN's structures, in the DFT code (9 atoms): 62 s on 16 vCPUs (Intel Xeon 6975P-C)."]}